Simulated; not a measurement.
{"formula": "NiF2", "space_group": "P4_2/mnm", "property": "Raman spectrum", "method": {"name": "harmonic modes at Γ, from force constants by displacements in r²SCAN+U, and Raman tensors by perturbation theory in PBEsol, with Placzek's formula for a powder's areas at 532 nm and 300 K, off resonance", "program": "The DFT code, with our own scripts for the modes, their symmetries and their areas", "known_error": "In our tests on 11 magnets with a gap, ten of them with a U, half of 62 measured Raman lines were met within 1.2%, and nine in ten within 3.8%."}, "notes": ["Strongest means of largest area. Widths aren't calculated, and a narrow line may stand taller.", "At third order the DFT code takes a magnet only in a GGA without a U, whose gap is usually far too narrow, and the response may then be several times too large. So the lines' areas, the permittivity and any longitudinal frequency are unsettled, and nothing that rests on them counts as a value.", "Only a few kinds of bond are examined in naming a mode's motion, so it may also stretch others.", "Scattering by magnons is left out.", "The remaining notes are on the crystal's structure and ground state.", "In our tests on five chlorides and bromides, the gap in r²SCAN with a U was up to 1.5 eV too narrow. We have tested no fluoride, whose gap may be several eV too narrow.", "r²SCAN+U can choose the wrong magnetic order, or give one to a crystal that really has none."], "caution": "Some of these results are doubtful; see the notes after them.", "values": {"lines_allowed_by_symmetry": 4, "strongest_line_cm-1": null, "strongest_line_percent_of_area": null, "strongest_line_efficiency_1e-9_per_cm_per_sr": null, "total_efficiency_1e-9_per_cm_per_sr": null, "lines": [{"frequency_cm-1": 61, "symmetry": "B1g", "area_percent_of_strongest": null, "kinetic_energy_and_motion": "F 100%"}, {"frequency_cm-1": 308, "symmetry": "Eg", "area_percent_of_strongest": null, "kinetic_energy_and_motion": "F 100%"}, {"frequency_cm-1": 414, "symmetry": "A1g", "area_percent_of_strongest": null, "kinetic_energy_and_motion": "F 100%; stretches Ni–F"}, {"frequency_cm-1": 537, "symmetry": "B2g", "area_percent_of_strongest": null, "kinetic_energy_and_motion": "F 100%; stretches Ni–F"}], "optical_modes_by_where_symmetry_allows_them": {"Raman": "A1g + B1g + B2g + Eg", "infrared": "A2u + 3Eu", "neither Raman nor infrared": "A2g + 2B1u"}, "mean_electronic_permittivity_in_PBEsol": null}, "structure": {"cell": {"a": 4.663, "c": 3.073}, "sites": [["Ni", "2a", 0, 0, 0], ["F", "4f", 0.303, 0.303, 0]], "relaxed_in": "r²SCAN+U (U = 2.4 eV on Ni)", "starting_structure": "a measured one from the Crystallography Open Database"}, "ground_state": {"method": "r²SCAN+U", "program": "dft", "energy_above_hull_meV_per_atom": 0, "magnetic_order": "antiferromagnetic"}, "notes_on_the_results": {"notes": ["By the unsettled areas, the line of largest area, at 414 cm⁻¹ and of symmetry A1g, has an efficiency of 424 × 10⁻⁹ per cm and steradian, and 52% of the area of all the lines. Together, they have 815 × 10⁻⁹ per cm and steradian.", "In the vibration at 414 cm⁻¹, with the largest move of an atom taken as 0.1 Å, the first-order changes of length include −0.06 to +0.10 Å for Ni–F (2.00 to 2.01 Å long).", "With a least direct gap of only 1.15 eV in PBEsol, the Raman strengths are rough, and in our test a gap of 1.2 eV gave ZnO the wrong strongest line. They grow fast as a gap narrows, so any error in the gap shows in them, and a laser of 2.33 eV that is near the real gap, or above it, gives other strengths, by resonance.", "A separate calculation of its harmonic spectrum, by frozen waves, found no imaginary mode at its own wavevectors."]}, "run_times": {"this_property": ["r²SCAN+U finite-difference Γ-point phonons with their ground state (6 atoms, 128 k-points, spin-polarised): 43 s on 4 vCPUs (AMD EPYC 9R45).", "PBEsol single point, 2 runs (6 atoms, spin-polarised): 5 s (128 k-points) and 9 s (512 k-points) on 4 vCPUs (AMD EPYC).", "PBEsol DFPT Raman tensors and χ⁽²⁾ with their ground state (6 atoms, 200 k-points, 288-point k-mesh for the field's response in a reduced basis, spin-polarised): 3.8 min on 16 vCPUs (AMD EPYC).", "PBEsol single point with band energies, 2 runs (6 atoms, 512 k-points, spin-polarised): 10 s (bands at 30 k-points) and 13 s (bands at 166 k-points) on 4 vCPUs (AMD EPYC).", "Together these used 66 vCPU-minutes."]}}